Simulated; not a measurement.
{"formula": "K4CePu3O12", "space_group": "P-1", "property": "effective masses", "method": {"name": "r²SCAN without spin–orbit coupling or phonons, as the bare bands' conductivity masses, averaged over each edge's carriers at 300 K", "program": "The DFT code and BoltzTraP2 26.3.1"}, "notes": ["A carrier's mass is the harmonic mean over directions.", "The distance to the next band is the least at one k-point, among the states within 0.1 eV of the edge.", "A density-of-states mass is that of one band with both spins which would hold as many carriers.", "The moments are held in their order, which a real crystal may have lost at 300 K. Another order, even of nearly the same energy, can halve or double a heavy mass.", "Values are capped at 50 mₑ. A heavier mass is only rough, and the interpolation's noise can make it far too light.", "The calculated cell is nearly 4 copies of a smaller one. That folds the bands, so the next band can be the same one, brought from another wavevector.", "In reality an actinide's 5f bands are much changed by spin–orbit coupling and by correlation, which are left out, so the figures for any edge that is made of them are only a rough guide.", "The remaining notes are on the crystal's structure and ground state.", "The crystal's structure is within 0.1 Å of space group R-3.", "A partly filled 5f shell has several states in r²SCAN, and a calculation can end in one that is up to 0.1 eV per atom above the lowest, with another gap and another ranking of the magnetic orders. An order of the 5f electrons can distort a crystal far more here than it really does: in our tests it strained a cubic one by 3.5%.", "r²SCAN puts the filled 5f levels of plutonium too high and the empty ones too low, so the real gap may be much wider than r²SCAN's, as it was by 1.5 to 2 eV in our tests of three dioxides.", "With spin–orbit coupling a gap in r²SCAN is usually too narrow, so it needn't be nearer the real one than the gap without.", "r²SCAN can choose the wrong magnetic order, or give one to a crystal that really has none."], "caution": "Some of these results are doubtful; see the notes after them.", "structure": {"cell": {"a": 7.413, "b": 7.416, "c": 7.426, "alpha": 109.45, "beta": 109.46, "gamma": 109.43}, "sites": [["K", "1a", 0, 0, 0], ["K", "1e", 0.5, 0.5, 0], ["K", "1f", 0.5, 0, 0.5], ["K", "1g", 0, 0.5, 0.5], ["Ce", "1b", 0, 0, 0.5], ["Pu", "1c", 0, 0.5, 0], ["Pu", "1d", 0.5, 0, 0], ["Pu", "1h", 0.5, 0.5, 0.5], ["O", "2i", 0.0007, 0.2727, 0.7616], ["O", "2i", 0.2387, 0.5024, 0.2316], ["O", "2i", 0.2502, 0.7629, 0.0013], ["O", "2i", 0.2548, 0.2533, 0.491], ["O", "2i", 0.2604, 0.0072, 0.7595], ["O", "2i", 0.4928, 0.7357, 0.7384]], "relaxed_in": "r²SCAN", "starting_structure": "a calculated one from the Alexandria database"}, "values": {"electron_mass_mₑ": 20, "electron_masses_by_direction_mₑ": {"along [1−10]": 10, "along [110]": 23, "normal to the ab plane": "over 50"}, "electron_density_of_states_mass_mₑ": 11, "effective_density_of_conduction_states_at_300_K_per_cm3": 9.3e+20, "distance_to_the_next_conduction_band_of_its_spin_eV": 0.04, "distance_to_the_conduction_bottom_of_the_other_spin_eV": 0.33, "hole_mass_mₑ": 4.7, "hole_masses_by_direction_mₑ": {"at 2° from [110]": 3.1, "at 2° from [1−10]": 5.2, "normal to the ab plane": 7.5}, "hole_density_of_states_mass_mₑ": 2.7, "effective_density_of_valence_states_at_300_K_per_cm3": 1.1e+20, "distance_to_the_next_valence_band_of_its_spin_eV": 0.15, "distance_to_the_valence_top_of_the_other_spin_eV": 0.2}, "ground_state": {"method": "r²SCAN", "program": "dft", "energy_above_hull_meV_per_atom": 39, "magnetic_order": "ferrimagnetic", "kind_of_order_is_decided_in_this_method": false}, "notes_on_the_results": {"notes": ["Electrons: 10.2 mₑ along [1−10], 23.1 along [110] and 110 normal to the ab plane, with a harmonic mean of 19.9. Their density-of-states mass, that of one band with both spins which would hold as many carriers as all their valleys do, is 11.1 mₑ. At the edge's own wavevector, the next band of its spin lies 0.13 eV higher. Among the states within 0.1 eV of the edge, that vertical distance falls to about 0.04 eV. The other spin's edge lies about 0.33 eV higher.", "The gap of these bands, 0.83 eV, is well under HSE06's, 2.41, so their edges may be other states than the real ones, or have other shapes.", "The conduction band may be cerium's 4f, which r²SCAN misplaces.", "The remaining notes are on the crystal's structure and ground state.", "The crystal's relaxation began in space group Im-3m with 20 atoms in the primitive cell, and didn't keep that symmetry.", "The ground state's moments on plutonium are the spins alone, without the orbital moments that spin–orbit coupling brings. The real moments on plutonium, and their order, may be quite different, or they may vanish.", "The magnetic order is undecided, since most of the net moment is that of Pu spins, alone or in chains or layers, on which the other spins' couplings largely cancel, and no order was obtained that differs only in that these alternate.", "Against the structure on which the magnetic orders were first compared, the lowest one's relaxation shifts atoms by up to 0.16 Å."], "on_the_method": {"known_error": "We have no test on magnets or on bands as narrow as its electrons' and holes', whose masses depend strongly on the functional, and whose real carriers often hop as small polarons."}}, "run_times": {"this_property": ["r²SCAN single point with band energies, 5 runs (20 atoms, 5×5×5 k-mesh, spin-polarised): from 3.8 min (bands at 1 k-point) to 12 min (bands at 92 k-points) on 16 vCPUs (Intel Xeon), summing to 34 min.", "BoltzTraP2, band interpolation and Boltzmann transport (20 atoms, 18 bands, 345 irreducible k-points): 8 s on 4 vCPUs (Intel Xeon).", "Together these used 9.1 vCPU-hours."]}}